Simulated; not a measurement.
{"series": "HCl splitting across the bonds of amorphous LaAlO₃", "what_changes": "the bond", "about": "These values are gathered from the members' own records, and the series may have further members that aren't given here. A pair of members is compared in the methods that have both. The methods disagree on it if two put it in opposite orders, each by more than any stated margin, and it's otherwise too close to tell if one is within that margin. Signs are counted likewise. A percentage is null where the mean size is within the margin. Agreement between methods doesn't show that they're right.", "quantities": [{"quantity": "the lowest energy of reaction, in eV", "methods_and_checks": ["Plane-wave PAW DFT in VASP 6.6.1, at Γ, in periodic amorphous cells with no surface, which a learned potential quenched or annealed and DFT relaxed. The learned potential PET-MAD searched the bonds, and r²SCAN+rVV10 repeated a few. The other methods are single points at its structures. A molecule H–Y splits across a bond M–X, to give M–Y and X–H. It reacts, with no second one to help it, and energies have no zero-point term. A top is a path's highest saddle, and its barrier counts from the lowest minimum found before it, inside the film. A lowest value is among the few bonds that DFT repeated, and a typical one is a mean over about three near the potential's median. Energies over the free gas include the strain of making room in a cell of fixed volume, which a surface would spare, and which can outweigh the bonds' own energies in a dense film or for a large molecule. At a metal, Y usually ends among several cations, of which M is only one and needn't be the nearest, so a film's different bonds can give much the same products. In a silicate X may have no second Si, so that the reaction there cuts no bridge between two Si. These reactions missed our thin check against measurements: the lowest energies of reaction were about 1.1 eV (530%) too low, the measured ones lay between our lowest and typical ones, and one of three orders was wrong. In small molecules all four functionals put such tops about 0.2 eV (15%) under CCSD(T)'s, so their agreement doesn't bound the error. A typical value is also unsure by about 0.2 eV (11 to 27%), from the choice of bonds. In films with a metal, a harder search moved values by up to 0.4 eV (about half their size), and a large molecule's typical ones by far more."], "members": [{"member": "Al–O", "note": "M and X stay bonded.", "r²SCAN+rVV10": -1.54, "r²SCAN": -1.14, "rev-vdW-DF2": -1.36, "PBE0-D3(BJ)": -1.53}, {"member": "La–O", "r²SCAN+rVV10": -1.58, "r²SCAN": -1.22, "rev-vdW-DF2": -1.36, "PBE0-D3(BJ)": -1.75}], "agreement": {"margin": 0.1, "all methods": {"on_each_member's_sign": {"agree": 2, "disagree": 0}, "on_each_pair's_order": {"agree": 0, "disagree": 0, "too_close_to_tell": 1}}, "r²SCAN against r²SCAN+rVV10": {"on_each_member's_sign": {"agree": 2, "disagree": 0}, "on_each_pair's_order": {"agree": 0, "disagree": 0, "too_close_to_tell": 1}, "mean_difference": 0.38, "mean_absolute_difference_as_percent_of_the_mean_size": 24.4, "mean_absolute_difference_in_changes_between_members_as_percent_of_their_mean_size": null}, "rev-vdW-DF2 against r²SCAN+rVV10": {"on_each_member's_sign": {"agree": 2, "disagree": 0}, "on_each_pair's_order": {"agree": 0, "disagree": 0, "too_close_to_tell": 1}, "mean_difference": 0.2, "mean_absolute_difference_as_percent_of_the_mean_size": 12.8, "mean_absolute_difference_in_changes_between_members_as_percent_of_their_mean_size": null}, "PBE0-D3(BJ) against r²SCAN+rVV10": {"on_each_member's_sign": {"agree": 2, "disagree": 0}, "on_each_pair's_order": {"agree": 0, "disagree": 0, "too_close_to_tell": 1}, "mean_difference": -0.08, "mean_absolute_difference_as_percent_of_the_mean_size": 5.8, "mean_absolute_difference_in_changes_between_members_as_percent_of_their_mean_size": null}}}, {"quantity": "a typical energy of reaction, in eV", "methods_and_checks": ["Plane-wave PAW DFT in VASP 6.6.1, at Γ, in periodic amorphous cells with no surface, which a learned potential quenched or annealed and DFT relaxed. The learned potential PET-MAD searched the bonds, and r²SCAN+rVV10 repeated a few. The other methods are single points at its structures. A molecule H–Y splits across a bond M–X, to give M–Y and X–H. It reacts, with no second one to help it, and energies have no zero-point term. A top is a path's highest saddle, and its barrier counts from the lowest minimum found before it, inside the film. A lowest value is among the few bonds that DFT repeated, and a typical one is a mean over about three near the potential's median. Energies over the free gas include the strain of making room in a cell of fixed volume, which a surface would spare, and which can outweigh the bonds' own energies in a dense film or for a large molecule. At a metal, Y usually ends among several cations, of which M is only one and needn't be the nearest, so a film's different bonds can give much the same products. In a silicate X may have no second Si, so that the reaction there cuts no bridge between two Si. These reactions missed our thin check against measurements: the lowest energies of reaction were about 1.1 eV (530%) too low, the measured ones lay between our lowest and typical ones, and one of three orders was wrong. In small molecules all four functionals put such tops about 0.2 eV (15%) under CCSD(T)'s, so their agreement doesn't bound the error. A typical value is also unsure by about 0.2 eV (11 to 27%), from the choice of bonds. In films with a metal, a harder search moved values by up to 0.4 eV (about half their size), and a large molecule's typical ones by far more."], "members": [{"member": "Al–O", "note": "It's over 3 bonds. The potential found a path of this reaction's own at only 9 of 24 random bonds. M and X stay bonded at 3 of them. A doubt at one of them: With the gas taken from the path's start, the film relaxes to a form 1.38 eV over its first, so energies over the bare film may be too high by as much.", "r²SCAN+rVV10": 0.75, "r²SCAN": 1.12, "rev-vdW-DF2": 0.8, "PBE0-D3(BJ)": 0.63}, {"member": "La–O", "note": "It's over 3 bonds. M and X stay bonded at 2 of them. A doubt at one of them: With the gas taken from the path's start, the film relaxes to a form 0.41 eV over its first, so energies over the bare film may be too high by as much. A doubt at one of them: With the gas taken from the path's start, the film relaxes to a form 0.37 eV over its first, so energies over the bare film may be too high by as much. A doubt at one of them: With the gas taken from the path's start, the film relaxes to a form 2.26 eV over its first, so energies over the bare film may be too high by as much.", "r²SCAN+rVV10": -0.07, "r²SCAN": 0.3, "rev-vdW-DF2": 0.02, "PBE0-D3(BJ)": -0.16}], "agreement": {"margin": 0.1, "all methods": {"on_each_member's_sign": {"agree": 1, "disagree": 1}, "on_each_pair's_order": {"agree": 1, "disagree": 0}}, "r²SCAN against r²SCAN+rVV10": {"on_each_member's_sign": {"agree": 1, "disagree": 0, "too_close_to_tell": 1}, "on_each_pair's_order": {"agree": 1, "disagree": 0}, "mean_difference": 0.37, "mean_absolute_difference_as_percent_of_the_mean_size": 90.2, "mean_absolute_difference_in_changes_between_members_as_percent_of_their_mean_size": 0.0}, "rev-vdW-DF2 against r²SCAN+rVV10": {"on_each_member's_sign": {"agree": 1, "disagree": 0, "too_close_to_tell": 1}, "on_each_pair's_order": {"agree": 1, "disagree": 0}, "mean_difference": 0.07, "mean_absolute_difference_as_percent_of_the_mean_size": 17.1, "mean_absolute_difference_in_changes_between_members_as_percent_of_their_mean_size": 4.9}, "PBE0-D3(BJ) against r²SCAN+rVV10": {"on_each_member's_sign": {"agree": 1, "disagree": 0, "too_close_to_tell": 1}, "on_each_pair's_order": {"agree": 1, "disagree": 0}, "mean_difference": -0.105, "mean_absolute_difference_as_percent_of_the_mean_size": 25.6, "mean_absolute_difference_in_changes_between_members_as_percent_of_their_mean_size": 3.7}}}]}